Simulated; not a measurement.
{"formula": "Bi2CoRhO6", "space_group": "P2_1/c", "property": "Bader charges", "method": {"name": "r²SCAN+U (U = 2.3 eV on Co), with Bader's analysis of the density", "program": "our DFT code", "known_error": "In our tests on over 100 crystals, our DFT code's and VASP's mean charges of an element differed by 0.01 e in the median, and by about 0.3 e at most, in perchlorates, where our DFT code's match a calculation with all the electrons."}, "notes": ["A Bader charge is not an oxidation state: in a salt it's usually smaller, and in an alloy it also counts how the atoms share the space.", "Our own script averages the atoms' charges, and gives any maximum of the density on a bond between two like atoms of a non-metal or metalloid to those atoms.", "Electrons between the atoms, as in an electride, count as an atom's unless the density has a maximum there.", "The values leave out spin–orbit coupling.", "The remaining notes are on the crystal's structure and ground state.", "The magnetic orders were compared without spin–orbit coupling, which is strong on Rh, and can change which is lowest.", "r²SCAN+U can choose the wrong magnetic order, or give one to a crystal that really has none."], "caution": "The crystal's structure or ground state is in some doubt; see the notes after the results.", "values": {"mean_charges_e": {"Bi": 1.99, "Co": 1.42, "Rh": 1.5, "O": -1.15}, "mean_basin_volumes_Å3": {"Bi": 16.5, "Co": 9.1, "Rh": 10.9, "O": 11.6}}, "structure": {"cell": {"a": 5.45, "b": 5.788, "c": 9.409, "beta": 124.4}, "sites": [["Bi", "4e", 0.2434, 0.0628, 0.735], ["Co", "2a", 0, 0, 0], ["Rh", "2d", 0.5, 0, 0.5], ["O", "4e", 0.1486, 0.0415, 0.2547], ["O", "4e", 0.2095, 0.6782, 0.0298], ["O", "4e", 0.37, 0.2168, 0.0632]], "relaxed_in": "r²SCAN+U (U = 2.3 eV on Co)", "starting_structure": "a calculated one from the Open Quantum Materials Database"}, "ground_state": {"method": "r²SCAN+U", "program": "our DFT code", "energy_above_hull_meV_per_atom": 49, "magnetic_order": "ferrimagnetic"}, "notes_on_the_results": {"notes": ["The remaining notes are on the crystal's structure and ground state.", "The crystal comes out as a metal with its U, which suits insulators: a U favours moments, and an order of charges or orbitals that would open a gap can be missed."]}, "run_times": {"this_property": ["Our DFT code, r²SCAN+U single point with Bader charges (20 atoms, 512 k-points, spin-polarised): 2.9 min on 16 vCPUs (AMD EPYC)."]}}